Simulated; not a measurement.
{"formula": "BaHfS3", "space_group": "Pnma", "property": "electric field gradients and quadrupole couplings", "method": {"name": "r²SCAN", "program": "dft", "known_error": "In our tests on 74 crystals, 83 quadrupole couplings of various elements lay typically 10% from the measured ones, and within 25% four times in five, though small ones can be far off."}, "notes": ["The gradients are for atoms at rest. Vzz is the tensor's principal value of largest size. A coupling is the size of eQVzz/h, for the isotope's tabulated quadrupole moment Q (Stone, IAEA, INDC(NDS)-0833, 2021). A site's number counts its element's sites in the structure's order.", "Spin–orbit coupling is left out, which can move the gradients at and beside Hf. In our tests it moved some heavy elements' by next to nothing, and Bi's in Bi₂Se₃ by over half.", "The remaining notes are on the crystal's structure and ground state.", "The gap in r²SCAN is typically 20 to 30% too narrow, by our tests.", "With spin–orbit coupling a gap in r²SCAN is usually too narrow, so it needn't be nearer the real one than the gap without."], "caution": "Some of these results are doubtful; see the notes after them.", "structure": {"cell": {"a": 7.059, "b": 9.96, "c": 7.012}, "sites": [["Ba", "4c", 0.0412, 0.25, 0.4917], ["Hf", "4a", 0, 0, 0], ["S", "4c", 0.4961, 0.25, 0.5591], ["S", "8d", 0.2144, 0.5308, 0.7147]], "relaxed_in": "r²SCAN", "starting_structure": "a calculated one from the Materials Project"}, "values": {"sites": {"Ba": {"Vzz_1e21_V_per_m2": 3.96, "asymmetry": 0.89, "isotope": "137Ba", "quadrupole_coupling_size_MHz": 22.6, "highest_NQR_line_MHz": 12.7}, "Hf": {"Vzz_1e21_V_per_m2": 1.19, "asymmetry": 0.52, "isotope": "177Hf", "quadrupole_coupling_size_MHz": 97.3, "highest_NQR_line_MHz": 20.3}, "S1": {"Vzz_1e21_V_per_m2": 2.49, "asymmetry": 0.31, "Vzz_axis": "along b (towards a neighbouring Hf)", "isotope": "33S", "quadrupole_coupling_size_MHz": 4.17, "highest_NQR_line_MHz": 2.12}, "S2": {"Vzz_1e21_V_per_m2": 2.57, "asymmetry": 0.74, "Vzz_axis": "towards a neighbouring Hf", "isotope": "33S", "quadrupole_coupling_size_MHz": 4.32, "highest_NQR_line_MHz": 2.35}}}, "ground_state": {"method": "r²SCAN", "program": "dft", "energy_above_hull_meV_per_atom": 0, "magnetic_order": "none"}, "notes_on_the_results": {"notes": ["By Löwdin's projections, S1's p orbital along the axis of Vzz holds 1.54 electrons, and the two across it 1.61 each on average; S2's p orbital along the axis of Vzz holds 1.54 electrons, and the two across it 1.61 each on average. These counts move charge from anions to cations, so they compare only between sites with like neighbours, and to about 0.03 electron. In our tests an imbalance of under 0.2 electron followed the gradient poorly.", "Where the asymmetry is near 1, Vzz's sign and axis say little.", "The remaining notes are on the crystal's structure and ground state.", "Learned potentials relaxed some other structures of this formula and put them higher, and DFT didn't calculate them, so one may still be lower."]}, "run_times": {"this_property": ["r²SCAN single point with electric field gradients (20 atoms, 90 k-points): 45 s on 4 vCPUs (Intel Xeon).", "r²SCAN single point (20 atoms, 90 k-points): 30 s on 4 vCPUs (AMD EPYC).", "Together these used 5.0 vCPU-minutes."]}}